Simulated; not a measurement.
{"formula": "Li7SbO6", "space_group": "R3", "property": "orbital make-up of the electronic states", "method": {"name": "r²SCAN, with Löwdin's projections of the states", "program": "our DFT code", "known_error": "In our tests on 61 crystals, our DFT code and VASP agreed within 0.05 eV on a centre and 1 point on a share nine times in ten, but another choice of orbitals often changes a share by 10 to 60% of itself, and typically moves a centre by 0.1 eV, or by 0.3 for an early metal's d and 0.7 for a metal's p."}, "notes": ["Our DFT code projects the states on free atoms' orbitals, made orthogonal by Löwdin's method, and our own script averages over energy, so counts and shares are approximate.", "A shell's centre is the mean energy of the middle 80% of its filled states, over all its element's atoms, and its marks are the means around their 10% and 90% points. Its count includes its share of the bonds, so a formally empty shell has one too.", "What a shell has below the lowest energy that is counted, as in the 2s bands of N, O and F, is left out, so its count can be short.", "Energies are from the valence-band top, and states are counted down to −12 eV, or −17 for Sb 5s. A shell may have gaps between its marks, so its centre is a mean and needn't be a level. Weight in a distant band can pull a mark far out, and the centre too.", "The shares of the highest filled and the lowest empty state are means over any states that are degenerate with them. Those within 0.3 eV can differ, since a flatter band nearby can outweigh that state.", "These states are calculated without spin–orbit coupling, which would split Sb 5p.", "The remaining notes are on the crystal's structure and ground state.", "A real form can lie above another if it is made at high pressure or temperature. DFT can also misrank two forms, as r²SCAN puts rutile above anatase, and hcp Co above bcc.", "The gap in r²SCAN is typically 20 to 30% too narrow, by our tests."], "caution": "Some of these results are doubtful; see the notes after them.", "structure": {"cell": {"a": 5.535, "c": 14.513}, "sites": [["Li", "3a", 0, 0, 0], ["Li", "9b", 0.0058, 0.3906, 0.4609], ["Li", "9b", 0.0161, 0.7322, 0.565], ["Sb", "3a", 0, 0, 0.3475], ["O", "9b", 0.0484, 0.6738, 0.0962], ["O", "9b", 0.0573, 0.3538, 0.9325]], "relaxed_in": "r²SCAN", "starting_structure": "a calculated one from the Materials Project"}, "values": {"filled_shells": {"Sb 5s": {"electrons_per_atom": 0.7, "centre_eV": -7.01, "lower_mark_eV": -7.1, "upper_mark_eV": -6.9}, "Sb 5p": {"electrons_per_atom": 1.1, "centre_eV": -3.79, "lower_mark_eV": -4.0, "upper_mark_eV": -3.4}, "O 2p": {"electrons_per_atom": 5.3, "centre_eV": -1.46, "lower_mark_eV": -3.9, "upper_mark_eV": -0.2}}, "shares_within_0.3_eV_of_the_valence_band_top_percent": {"O 2p": 98, "the rest": 2}, "shares_within_0.3_eV_of_the_conduction_band_bottom_percent": {"O 2p": 26, "Sb 5s": 20, "the rest": 54}, "shares_of_the_highest_filled_state_percent": {"O 2p": 98, "the rest": 1}, "shares_of_the_lowest_empty_state_percent": {"O 2p": 22, "Sb 5s": 18, "the rest": 60}}, "ground_state": {"method": "r²SCAN", "program": "our DFT code", "energy_above_hull_meV_per_atom": 23, "magnetic_order": "none"}, "notes_on_the_results": {"notes": ["The rest of the states lies in shells that aren't named, such as most elements' outer s, or in no orbital, as between the atoms. At the conduction-band bottom it is so large that the named shells are a poor description. Most metals' empty p shells aren't projected on, so their neighbours' counts and shares take in part of that weight.", "The remaining notes are on the crystal's structure and ground state.", "Another structure of this formula, one from the Materials Project in space group P1, lies 17 meV per atom below the crystal."]}, "run_times": {"this_property": ["Our DFT code, r²SCAN single point with density of states (14 atoms, 6×6×6 k-mesh, 12×12×12 k-mesh for the density of states): 22 s on 16 vCPUs (AMD EPYC)."]}}